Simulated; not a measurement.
{"formula": "Mg2HgZnSe4", "space_group": "I-42m", "property": "point defect", "of": {"defect": "Zn vacancy"}, "method": {"name": "HSE06 supercell at one k-point, with the atoms held where r²SCAN+rVV10 left them after a search in PBEsol, and corrected for its size", "program": "VASP 6.6.1, with our DFT code for the band gap and the permittivities, and pydefect 0.10.1 for the correction", "known_error": "This sort of defect wasn't checked systematically, but donors' levels deeper than 0.1 eV were 0.3 eV from measured ones on average, and anion vacancies' 0.5 eV; it binds localised holes less deeply than our study in r²SCAN, by up to 2 eV in the widest gaps."}, "notes": ["Charges from +4 to −2 were calculated, in a supercell of 48 atoms whose images lie 11.1 Å apart. There, at one mean-value k-point, away from Γ, VASP relaxed 39 defect structures with PBEsol, and then, with r²SCAN+rVV10, the best at each charge that the defect held. A relaxation stops, often at its first step in the second functional, once it is predicted to gain under 4 meV more in the first or 8 meV in the second, and that gain is counted. One that runs out of steps may have up to 50 meV left. The size correction (after Kumagai and Oba) uses a static permittivity of 9.8 to 10.1 by axis.", "At a charge of 0 or above, the vacancy's holes can bond the anions around it in many ways. So further starting structures brought those anions together, or moved one towards the empty site. The most promising new structures, if any, were also relaxed in r²SCAN+rVV10, and count where it finds them clearly lower. A still lower one isn't ruled out.", "The remaining notes are on the crystal's structure and ground state.", "The gap in r²SCAN+rVV10 is typically 20 to 30% too narrow, by our tests.", "With spin–orbit coupling a gap in r²SCAN+rVV10 is usually too narrow, so it needn't be nearer the real one than the gap without."], "caution": "Some of these results are doubtful; see the notes after them.", "values": {"host_band_gap_eV": 2.13, "stable_charges": [2, 0, -2], "further_charges_may_be_stable": true, "transition_levels": [{"charges": "+2/0", "above_valence_band_eV": 0.65, "below_conduction_band_eV": 1.48}, {"charges": "0/-2", "above_valence_band_eV": 1.15, "below_conduction_band_eV": 0.98}]}, "structure": {"cell": {"a": 5.936, "c": 11.681}, "sites": [["Mg", "4d", 0, 0.5, 0.25], ["Hg", "2a", 0, 0, 0], ["Zn", "2b", 0, 0, 0.5], ["Se", "8i", 0.2338, 0.2338, 0.3747]], "relaxed_in": "r²SCAN+rVV10", "starting_structure": "a calculated one from the Alexandria database"}, "ground_state": {"method": "r²SCAN+rVV10", "program": "our DFT code", "energy_above_hull_meV_per_atom": 29, "magnetic_order": "none"}, "notes_on_the_results": {"notes": ["VASP then ran HSE06 on five of the defect's structures and on the perfect cell, with the atoms held. Those are the states that were stable in r²SCAN or might become so, and the hybrid hasn't tested any other charge. The valence-band top is the perfect cell's highest level, moved by r²SCAN's step from its k-point to the true top, and the gap of 2.1 eV is HSE06's by our DFT code. These values leave out spin–orbit coupling, which narrows the ground state's gap by 0.11 eV.", "As the Fermi level rises through the gap, the defect's charge goes from +2 to 0, then −2. (+2/0) lies 0.65 eV above the valence-band top and 1.48 eV below the conduction-band bottom. It takes more than one electron at once, and there the charge +1 lies at most 0.65 eV higher (which is what a free hole adds to the charge of 0), so the size of any negative U isn't known. (0/−2) lies 1.15 eV above the valence-band top and 0.98 eV below the conduction-band bottom. It takes more than one electron at once (negative U), and there the charge −1 lies 0.26 eV higher.", "Counting from the valence-band top, the study from r²SCAN+rVV10's energies, in the same gap, has (+2/0) at 0.51 eV; (0/−1) unsettled at 0.87 eV; (−1/−2) at 1.14 eV. That study's energy at a charge of −1 isn't plain r²SCAN's, whose self-interaction tends to spread a carrier. The trapped hole's energy is taken from its orbital, as calculated in the same structure without that carrier.", "At a charge of −2, its 4 nearest Se (at first 2.45 Å away) move about 0.1 Å inwards. At a charge of 0, its 4 nearest Se (at first 2.45 Å away) move by 0.1 to 0.5 Å inwards, and two Se have formed a bond of 2.42 Å. At a charge of +2, its 4 nearest Se (at first 2.45 Å away) move about 0.45 Å inwards, and 4 atoms have between them formed 2 Se–Se bonds of 2.42 Å.", "With self-interaction taken out, the study in r²SCAN traps a hole 1.14 eV from the valence-band top, at a charge of −1. Methods can differ by half an eV or more on such a carrier, even on one structure."]}, "run_times": {"this_property": ["Our DFT code, r²SCAN single point, 2 runs (8 atoms): 8 s (75 k-points) and 9 s (200 k-points) on 4 vCPUs (Intel Xeon 6975P-C).", "Our DFT code, r²SCAN single point with band energies, 3 runs (8 atoms): from 9 s (75 k-points, bands at 3 k-points) to 15 s (75 k-points, bands at 49 k-points) on 4 vCPUs, summing to 33 s.", "Our DFT code, HSE06 single point (8 atoms, 75 k-points): 30 s on 16 vCPUs (AMD EPYC).", "Our DFT code, r²SCAN DFPT Γ-point phonons, permittivity and Born charges with their ground state (8 atoms, 75 k-points, 7×7×7 k-mesh for the density and further k-points of its own for the field's response): 88 s on 4 vCPUs (AMD EPYC 9R45).", "pydefect, finite-size charge corrections, 48 runs: 2 to 3 s each on 4 vCPUs, summing to 2.0 min.", "Its runs, timed or not, include those on the perfect crystal, and the semilocal search for the defect's structures."]}}